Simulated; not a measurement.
{"formula": "C21H17ClFN3O2", "space_group": "P1", "property": "refractive index and optical absorption", "method": {"name": "r²SCAN+rVV10 by independent particles, moved to HSE06's gap, without excitons, local fields, phonons or spin–orbit coupling", "program": "dft", "known_error": "In our tests on three crystals of molecules or rare-gas atoms the refractive index was 6 to 9% too high, partly because their relaxed cells are denser than the measured ones."}, "notes": ["Local fields, which are strong in a molecule or a molecular ion, would lower the index most along its bonds, and can halve the birefringence, though they hardly changed a carbonate's.", "The onsets rest on HSE06's gap, which is too narrow in such crystals, and leave out excitons, which lower a real edge and so take back much of that error, or reverse it. In our two tests, that gap lay 0.3 and 0.4 eV above the measured edge of absorption.", "The remaining notes are on the crystal's structure and ground state.", "In a crystal of molecules, the gap in r²SCAN+rVV10 was typically 35 to 45% narrower than by G₀W₀ in our tests."], "values": {"refractive_index_at_long_wavelengths": 1.77, "electronic_permittivity": 3.14, "refractive_index_at_589_nm": 1.82, "refractive_index_at_589_nm_by_polarisation": {"at 32° from b": 1.63, "at 11° from c": 1.87, "at 41° from a": 1.95}, "birefringence_at_long_wavelengths": 0.279, "birefringence_at_589_nm": 0.324, "abbe_number": 21, "onset_of_direct_absorption_at_1_per_μm_eV": 4.44, "onset_above_band_gap_eV": 0.03, "onset_of_direct_absorption_at_10_per_μm_eV": 4.48, "direct_absorption_at_589_nm_per_μm": 0, "efficiency_of_an_ideal_solar_cell_0.5_μm_thick_by_direct_absorption_percent": 0.0}, "structure": {"cell": {"a": 5.844, "b": 8.238, "c": 10.158, "alpha": 109.28, "beta": 104.48, "gamma": 91.93}, "sites": [["C", "1a", 0, 0, 0], ["C", "1a", 0.0063, 0.1147, 0.6018], ["C", "1a", 0.0698, 0.0178, 0.1457], ["C", "1a", 0.1904, 0.2293, 0.6017], ["C", "1a", 0.295, 0.6353, 0.2732], ["C", "1a", 0.3126, 0.7641, 0.406], ["C", "1a", 0.37, 0.3409, 0.7361], ["C", "1a", 0.4635, 0.6351, 0.1978], ["C", "1a", 0.5033, 0.8952, 0.4638], ["C", "1a", 0.51, 0.538, 0.6186], ["C", "1a", 0.6249, 0.1066, 0.0291], ["C", "1a", 0.6529, 0.7672, 0.2572], ["C", "1a", 0.6759, 0.8991, 0.3906], ["C", "1a", 0.7016, 0.5682, 0.868], ["C", "1a", 0.6982, 0.1263, 0.175], ["C", "1a", 0.7445, 0.5232, 0.5758], ["C", "1a", 0.7783, 0.0432, 0.9456], ["C", "1a", 0.8793, 0.0353, 0.4577], ["C", "1a", 0.9184, 0.0806, 0.2313], ["C", "1a", 0.9477, 0.5663, 0.8394], ["C", "1a", 0.9488, 0.6142, 0.7084], ["H", "1a", 0.0841, 0.6519, 0.9342], ["H", "1a", 0.1105, 0.9495, 0.9283], ["H", "1a", 0.182, 0.7609, 0.4647], ["H", "1a", 0.2396, 0.9823, 0.1931], ["H", "1a", 0.3603, 0.4703, 0.5257], ["H", "1a", 0.4474, 0.5317, 0.0953], ["H", "1a", 0.4835, 0.6746, 0.6599], ["H", "1a", 0.4584, 0.1444, 0.9806], ["H", "1a", 0.5178, 0.9959, 0.5669], ["H", "1a", 0.5869, 0.1796, 0.2457], ["H", "1a", 0.6593, 0.7014, 0.907], ["H", "1a", 0.6988, 0.5097, 0.9492], ["H", "1a", 0.7443, 0.5801, 0.4928], ["H", "1a", 0.7667, 0.3856, 0.5335], ["H", "1a", 0.7872, 0.7648, 0.2002], ["H", "1a", 0.9765, 0.0888, 0.6937], ["H", "1a", 0.9935, 0.434, 0.8187], ["O", "1a", 0.0987, 0.7223, 0.7108], ["O", "1a", 0.3752, 0.3134, 0.8493], ["N", "1a", 0.1811, 0.2214, 0.4668], ["N", "1a", 0.52, 0.4696, 0.7349], ["N", "1a", 0.9925, 0.1039, 0.3813], ["Cl", "1a", 0.0613, 0.4679, 0.2013], ["F", "1a", 0.7073, 0.0208, 0.8031]], "relaxed_in": "r²SCAN+rVV10", "starting_structure": "a measured one from the Crystallography Open Database"}, "ground_state": {"method": "r²SCAN+rVV10", "program": "dft", "energy_above_hull_meV_per_atom": 278, "magnetic_order": "none"}, "notes_on_the_results": {"notes": ["Every transition is moved up by 0.79 eV, which makes the least direct gap 4.44 eV, as in HSE06. The band gap in HSE06 is 4.41 eV, and without phonons nothing is absorbed between the two.", "The transition across r²SCAN+rVV10's least direct gap, at Γ, is weak: its Kane energy 2|p|²/m is 0.33 eV, as a mean over polarisations. The first transition at that point whose mean Kane energy is 1 eV or more lies 0.19 eV higher. But absorption is strong just above that gap, so the transition across the least direct gap doesn't describe the edge.", "Some polarisation reaches 1 per μm at 4.44 eV, and at 4.75 eV all of them do, a spread of 0.31 eV. The first polarisation lies at 47° from a and the last at 5° from c, 53° apart.", "Up to 11 eV, the mean ε₂, smoothed by 0.1 eV, has peaks of 4.1 at 4.9 eV, 2.8 at 6.0 eV, 1.5 at 8.1 eV and 1.5 at 10.1 eV."]}, "run_times": {"this_property": ["HSE06 single point with band energies (45 atoms, 18 k-points, bands at 6 k-points): 35 s on 16 vCPUs (AMD EPYC).", "r²SCAN+rVV10 single point with independent-particle optics (45 atoms, 45 k-points, 179 bands, k·p interpolation between the k-points): 46 s on 16 vCPUs (AMD EPYC).", "r²SCAN+rVV10 single point with independent-particle optics (45 atoms, 45 k-points, 1 k-point for the optics, 68 empty bands): 43 s on 16 vCPUs (AMD EPYC).", "Together these used 33 vCPU-minutes."]}}